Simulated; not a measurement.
{"formula": "Pa8ZrS17", "space_group": "C2/m", "property": "electric field gradients and quadrupole couplings", "method": {"name": "r²SCAN", "program": "dft", "known_error": "In our tests on 74 crystals, none a known magnet or with a U, 83 quadrupole couplings lay typically 10% from the measured ones, but small ones can be far off, and in four salts with nearly degenerate d orbitals Fe's Mössbauer splittings were mostly 1.6 to 3 times too large."}, "notes": ["The gradients are for atoms at rest. Vzz is the tensor's principal value of largest size. A coupling is the size of eQVzz/h, for the isotope's tabulated quadrupole moment Q (Stone, IAEA, INDC(NDS)-0833, 2021). A site's number counts its element's sites in the structure's order.", "Spin–orbit coupling is left out, which can move the gradients at and beside Pa. In our tests it moved some heavy elements' by next to nothing, and Bi's in Bi₂Se₃ by over half.", "The gradients are those of the magnetic state, whose order, uneven filling of the orbitals or slight distortion can give a site a gradient or an asymmetry that the structure's symmetry forbids. Where it makes a site's atoms differ, the largest is given. An NQR line leaves out the hyperfine field of that order, which would split it.", "The remaining notes are on the crystal's structure and ground state.", "Few compounds of Pa have been made, so a missing competing phase is likelier than usual.", "A partly filled 5f shell has several states in r²SCAN, and a calculation can end in one that is up to 0.1 eV per atom above the lowest, with another gap and another ranking of the magnetic orders.", "r²SCAN puts the filled 5f levels of protactinium too high and the empty ones too low, which can close a gap, and then makes its magnetic order unreliable.", "r²SCAN can give a metal moments that are too large, or that the real one lacks, and can choose the wrong order."], "caution": "Some of these results are doubtful; see the notes after them.", "values": {"sites": {"Pa1": {"Vzz_1e21_V_per_m2": null}, "Pa2": {"Vzz_1e21_V_per_m2": null}, "Pa3": {"Vzz_1e21_V_per_m2": null}, "Zr": {"Vzz_1e21_V_per_m2": -5.76, "asymmetry": 0.44, "isotope": "91Zr", "quadrupole_coupling_size_MHz": 24.5, "highest_NQR_line_MHz": 7.1}, "S1": {"Vzz_1e21_V_per_m2": -0.98, "asymmetry": 0.54, "Vzz_axis": "at 35° to its shortest bond (to Pa)", "isotope": "33S", "quadrupole_coupling_size_MHz": 1.64, "highest_NQR_line_MHz": 0.859}, "S2": {"Vzz_1e21_V_per_m2": -2.07, "asymmetry": 0.66, "Vzz_axis": "at 29° to its shortest bond (to Zr)", "isotope": "33S", "quadrupole_coupling_size_MHz": 3.47, "highest_NQR_line_MHz": 1.86}, "S3": {"Vzz_1e21_V_per_m2": 1.81, "asymmetry": 0.5, "Vzz_axis": "along b", "isotope": "33S", "quadrupole_coupling_size_MHz": 3.04, "highest_NQR_line_MHz": 1.58}, "S4": {"Vzz_1e21_V_per_m2": -2.1, "asymmetry": 0.54, "Vzz_axis": "at 63° to its shortest bond (to Pa)", "isotope": "33S", "quadrupole_coupling_size_MHz": 3.52, "highest_NQR_line_MHz": 1.84}, "S5": {"Vzz_1e21_V_per_m2": 0.64, "asymmetry": 0.71, "Vzz_axis": "along its bonds to Pa and S", "isotope": "33S", "quadrupole_coupling_size_MHz": 1.08, "highest_NQR_line_MHz": 0.583}, "S6": {"Vzz_1e21_V_per_m2": -1.19, "asymmetry": 0.64, "Vzz_axis": "at 41° to its shortest bond (to Pa)", "isotope": "33S", "quadrupole_coupling_size_MHz": 2.01, "highest_NQR_line_MHz": 1.07}, "S7": {"Vzz_1e21_V_per_m2": 0.96, "asymmetry": 0.83, "Vzz_axis": "at 82° to its shortest bond (to Zr)", "isotope": "33S", "quadrupole_coupling_size_MHz": 1.62, "highest_NQR_line_MHz": 0.898}}}, "structure": {"cell": {"a": 13.438, "b": 8.558, "c": 10.564, "beta": 101.4}, "sites": [["Pa", "4i", 0.2046, 0, 0.4619], ["Pa", "4i", 0.3198, 0, 0.9837], ["Pa", "8j", 0.0595, 0.2437, 0.6988], ["Zr", "2a", 0, 0, 0], ["S", "2c", 0, 0, 0.5], ["S", "4i", 0.0628, 0, 0.236], ["S", "4i", 0.2118, 0, 0.724], ["S", "4i", 0.3036, 0, 0.2481], ["S", "4i", 0.4806, 0, 0.8334], ["S", "8j", 0.1273, 0.3042, 0.4654], ["S", "8j", 0.1356, 0.1934, 0.967]], "relaxed_in": "r²SCAN", "starting_structure": "a guess, made by putting other elements into another crystal's structure, and relaxing or resizing it with learned potentials"}, "ground_state": {"method": "r²SCAN", "program": "dft", "energy_above_hull_meV_per_atom": 0, "magnetic_order": "ferromagnetic"}, "notes_on_the_results": {"notes": ["In 10²¹ V/m², Vzz comes out as −8.42 (asymmetry 0.46) at Pa1, +16.2 (asymmetry 0.06) at Pa2 and −6.01 (asymmetry 0.81) at Pa3. That isn't given as a value, since the f shell may be partly filled, and this calculation can't be relied on for which of its orbitals are filled.", "By Löwdin's projections, S2's p orbital along the axis of Vzz holds 1.52 electrons, and the two across it 1.50 each on average; S3's p orbital along the axis of Vzz holds 1.51 electrons, and the two across it 1.51 each on average; S4's p orbital along the axis of Vzz holds 1.53 electrons, and the two across it 1.49 each on average. These counts move charge from anions to cations, so they compare only between sites with like neighbours, and to about 0.03 electron. In our tests an imbalance of under 0.2 electron followed the gradient poorly.", "At Zr, a coarser mesh of k-points may change the gradient by up to a quarter, or by 0.04 × 10²¹ V/m² where it is small.", "Where the asymmetry is near 1, Vzz's sign and axis say little.", "The remaining notes are on the crystal's structure and ground state.", "The ground state's moments on protactinium are the spins alone, without the orbital moments that spin–orbit coupling brings. The real moments on protactinium, and their order, may be quite different, or they may vanish."]}, "run_times": {"this_property": ["r²SCAN single point with electric field gradients, 2 runs (26 atoms, spin-polarised): 4.3 min (90 k-points) and 7.8 min (192 k-points) on 16 vCPUs (Intel Xeon).", "r²SCAN single point (26 atoms, 192 k-points, spin-polarised): 8.0 min on 16 vCPUs (Intel Xeon).", "Together these used 5.4 vCPU-hours."]}}